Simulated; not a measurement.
{"formula": "K7Fe5S10", "space_group": "C2/c", "property": "effective masses", "method": {"name": "r²SCAN+rVV10 without spin–orbit coupling or phonons, as the bare bands' conductivity masses, averaged over each edge's carriers at 300 K", "program": "The DFT code and BoltzTraP2 26.3.1"}, "notes": ["A carrier's mass is the harmonic mean over directions.", "The distance to the next band is the least at one k-point, among the states within 0.1 eV of the edge.", "The moments are held in their order, which a real crystal may have lost at 300 K. Another order, even of nearly the same energy, can halve or double a heavy mass.", "Values are capped at 50 mₑ. A heavier mass is only rough, and the interpolation's noise can make it far too light.", "Coordinates of k are in the reciprocal axes of the conventional cell.", "The remaining notes are on the crystal's structure and ground state.", "r²SCAN's large moments can open a gap in a chalcogenide or pnictide of Fe, Co or Ni that is really a metal, as FeSe is, though a real gap may also be over twice as wide.", "r²SCAN+rVV10 can choose the wrong magnetic order, or give one to a crystal that really has none."], "caution": "Some of these results are doubtful; see the notes after them.", "values": {"electron_mass_mₑ": "over 50", "electron_masses_by_direction_mₑ": {"at 3° from c": "over 50", "at 3° from the normal to the bc plane": "over 50", "along b": "over 50"}, "electron_density_of_states_mass_mₑ": 13, "effective_density_of_conduction_states_at_300_K_per_cm3": 1.2e+21, "conduction_bottom_at": "Γ", "distance_to_the_next_conduction_band_of_its_spin_eV": 0.04, "hole_mass_mₑ": "over 50", "hole_masses_by_direction_mₑ": {"along a": "over 50", "along b": "over 50", "normal to the ab plane": "over 50"}, "hole_density_of_states_mass_mₑ": 16, "effective_density_of_valence_states_at_300_K_per_cm3": 1.6e+21, "valence_top_at": "zone-boundary point k = (0.5, 0.5, 0)", "distance_to_the_next_valence_band_of_its_spin_eV": 0.08}, "structure": {"cell": {"a": 27.562, "b": 11.42, "c": 7.148, "beta": 102.36}, "sites": [["K", "4e", 0, 0.1076, 0.25], ["K", "8f", 0.0765, 0.3969, 0.4346], ["K", "8f", 0.1462, 0.0241, 0.5045], ["K", "8f", 0.2204, 0.3884, 0.543], ["Fe", "4e", 0, 0.7622, 0.25], ["Fe", "8f", 0.0994, 0.2722, 0.9388], ["Fe", "8f", 0.2019, 0.2795, 0.0134], ["S", "8f", 0.031, 0.3483, 0.0116], ["S", "8f", 0.0671, 0.131, 0.7111], ["S", "8f", 0.1482, 0.4044, 0.8296], ["S", "8f", 0.1534, 0.2139, 0.2122], ["S", "8f", 0.227, 0.1346, 0.8257]], "relaxed_in": "r²SCAN+rVV10", "starting_structure": "a calculated one from the Materials Project"}, "ground_state": {"method": "r²SCAN+rVV10", "program": "dft", "energy_above_hull_meV_per_atom": 4, "magnetic_order": "antiferromagnetic"}, "notes_on_the_results": {"notes": ["Electrons, whose edge lies at Γ: 54 mₑ at 3° from c, 210 at 3° from the normal to the bc plane and 880 along b, with a harmonic mean of 120. Their density-of-states mass, with all bands and valleys, is 12.8 mₑ. At the edge's own wavevector, the next band of its spin lies 0.05 eV higher. Among the states within 0.1 eV of the edge, that vertical distance falls to about 0.04 eV.", "The valence band comes within 0.02 eV of its top at Γ too.", "Holes, whose edge lies at the zone-boundary point k = (0.5, 0.5, 0): 300 mₑ along a, 1300 along b and 4300 normal to the ab plane, with a harmonic mean of 690. Their band comes within 0.02 eV of that edge at Γ, where the gap counts as direct. Their density-of-states mass, with all bands and valleys, is 15.7 mₑ. At the edge's own wavevector, the next band of its spin lies 0.09 eV lower. Among the states within 0.1 eV of the edge, that vertical distance falls to about 0.08 eV.", "The gap of these bands, 0.99 eV, is well under HSE06's, 2.34, but HSE06 can overstate the gaps of such compounds, so either may be the nearer.", "A check of the slopes at some points suggests that the interpolation makes the holes about 10% too heavy.", "The remaining notes are on the crystal's structure and ground state.", "In its magnetic order, a distortion shifts atoms by up to 0.08 Å, which is averaged out in the structure that is given."], "on_the_method": {"known_error": "We have no test on magnets or on bands as narrow as its electrons' and holes', whose masses depend strongly on the functional, and whose real carriers often hop as small polarons."}}, "run_times": {"this_property": ["r²SCAN+rVV10 single point with band energies, 7 runs (44 atoms, 40 k-points, spin-polarised): from 81 s (bands at 1 k-point) to 13 min (bands at 160 k-points) on 16 vCPUs, summing to 44 min.", "BoltzTraP2, band interpolation and Boltzmann transport (44 atoms, 30 bands, 26 irreducible k-points): 5 s on 4 vCPUs (AMD EPYC).", "Together these used 12 vCPU-hours."]}}